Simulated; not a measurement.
{"formula": "C12H18Br4", "space_group": "Cc", "property": "point defect", "of": {"defect": "F on Br's site", "site": ["Br", "4a", 0.2785, 0.3263, 0.7948]}, "method": {"name": "r²SCAN+rVV10 supercell at one k-point, searched from several starting structures in PBEsol, corrected for its size, and set against HSE06's band edges", "program": "VASP 6.6.1, with our DFT code for the band edges and the permittivity, and pydefect 0.10.1 for the correction"}, "notes": ["Charges from +2 to −2 were calculated, in a supercell of 204 atoms whose images lie 11.4 Å apart. There, at one mean-value k-point, away from Γ, VASP relaxed 18 defect structures with PBEsol, and then, with r²SCAN+rVV10, the best at each charge that the defect held. A relaxation stops, often at its first step in the second functional, once it is predicted to gain under 4 meV more in the first or 8 meV in the second, and that gain is counted. One that runs out of steps may have up to 50 meV left. The size correction (after Kumagai and Oba) uses a static permittivity of 2.9 to 3.2 by axis. Of three sites it is on the one that is lowest at a charge of 0, by 0.03 and 0.09 eV in PBEsol. Its other charges were started only there, and on another site its levels may differ. Of the four sites that Br has, only three were calculated.", "The remaining notes are on the crystal's structure and ground state.", "In a crystal of molecules, the gap in r²SCAN+rVV10 was typically 35 to 45% narrower than by G₀W₀ in our tests."], "caution": "Some of these results are doubtful; see the notes after them.", "values": {"host_band_gap_eV": 5.36, "stable_charges": [0], "further_charges_may_be_stable": true, "transition_levels": [], "formation_energy_with_fermi_level_at_valence_band_top_eV": {"0": 0.6}, "formation_energy_with_fermi_level_in_mid_gap_eV": 0.6, "growth_for_these_energies": {"chemical_potentials_from_elements_at_0_K_eV": {"F": -3.04, "Br": -0.21}, "in_equilibrium_with": ["the phases into which the crystal would decompose, in its place", "solid HBr from the Materials Project", "solid HF from our own calculations"]}}, "structure": {"cell": {"a": 6.545, "b": 31.113, "c": 7.548, "beta": 108.2}, "sites": [["C", "4a", 0, 0.0491, 0], ["C", "4a", 0.0085, 0.0815, 0.685], ["C", "4a", 0.1967, 0.1051, 0.2447], ["C", "4a", 0.2086, 0.1086, 0.7373], ["C", "4a", 0.2106, 0.0658, 0.1306], ["C", "4a", 0.2081, 0.1514, 0.7276], ["C", "4a", 0.3346, 0.1904, 0.0943], ["C", "4a", 0.3914, 0.2121, 0.9366], ["C", "4a", 0.3915, 0.4221, 0.3332], ["C", "4a", 0.4026, 0.1796, 0.7861], ["C", "4a", 0.4097, 0.1286, 0.3313], ["C", "4a", 0.4786, 0.1535, 0.1872], ["H", "4a", 0.0342, 0.3948, 0.899], ["H", "4a", 0.021, 0.017, 0.9513], ["H", "4a", 0.0443, 0.2709, 0.4905], ["H", "4a", 0.0487, 0.34, 0.3345], ["H", "4a", 0.0436, 0.0492, 0.6457], ["H", "4a", 0.0539, 0.1681, 0.6786], ["H", "4a", 0.0766, 0.1268, 0.1556], ["H", "4a", 0.1312, 0.0956, 0.3552], ["H", "4a", 0.1702, 0.1782, 0.043], ["H", "4a", 0.2333, 0.4362, 0.2646], ["H", "4a", 0.2682, 0.2361, 0.8747], ["H", "4a", 0.3184, 0.0707, 0.0474], ["H", "4a", 0.3629, 0.0918, 0.784], ["H", "4a", 0.3642, 0.3899, 0.3804], ["H", "4a", 0.3941, 0.1505, 0.4391], ["H", "4a", 0.3921, 0.4044, 0.0615], ["H", "4a", 0.4161, 0.1984, 0.6675], ["H", "4a", 0.4901, 0.132, 0.0766], ["Br", "4a", 0.2785, 0.3263, 0.7948], ["Br", "4a", 0.2901, 0.46, 0.6397], ["Br", "4a", 0.3119, 0.2344, 0.2777], ["Br", "4a", 0.3645, 0.02, 0.3069]], "relaxed_in": "r²SCAN+rVV10", "starting_structure": "a measured one from the Crystallography Open Database"}, "ground_state": {"method": "r²SCAN+rVV10", "program": "our DFT code", "energy_above_hull_meV_per_atom": 88, "magnetic_order": "none"}, "notes_on_the_results": {"notes": ["Aligned by the mean electrostatic potential, HSE06's valence-band top lies 0.48 eV below r²SCAN+rVV10's, and its conduction-band bottom 0.47 eV above r²SCAN+rVV10's, whose gap is 4.41 eV with the supercell's settings. Unless it is said below, a deep level stays put while those edges move, so its depth changes by that edge's shift.", "At a charge of 0, it has 1 C at 1.42 Å, where Br had 1 C at 1.98 Å, and lies 0.5 Å off the site. At a charge of −2, it has 2 H at 1.66 to 1.85 Å, where Br had 1 C at 1.98 Å (of which 1 C is now 3.55 Å away), and lies 2.7 Å off the site, and one Br atom has moved 1.3 Å off its site.", "By these energies the crystal can't form from Br₂ and H₂ at 1000 K and 1 bar (−1.08 eV for Br and −0.71 eV for H), so, of the growths that its competing phases allow, the one that needs the least of those gases is taken, whether or not it is the best. These energies put the crystal 88 meV per atom above its competing phases of other formulas, so it is taken as level with them, which narrows the chemical potentials' range or fixes them.", "The following capture's numbers are only for information, and aren't settled, since the energy of one of its two charges isn't. At a charge of −2 the defect can capture a hole from the valence-band top, which frees 3.96 eV. The atoms then rearrange, by 25.3 amu^½ Å in mass-weighted distance, and give 1.45 eV to phonons, so the emission peaks at 2.51 eV. Of that relaxation, 0.08 eV is the correction for the cell's size, mostly for the ions' polarisation beyond it. The motion and its forces are only those within the cell. An atom moves by 1.5 Å or more, so that distance is too long if a like site lies nearer. By the forces that set off that motion, the phonons' mean energy is 31 meV, and so the Huang–Rhys factor is 47. That makes the band 0.50 eV wide at half its height in the cold, and 0.68 eV at 300 K. The two states' parabolas cross 1.1 eV up, which is the classical barrier to capture without light. Any error in HSE06's gap passes into these energies. This capture is at the level (−1/−2), 3.96 eV above the valence-band top and 1.40 eV below the conduction-band bottom. That isn't among the levels above, since the state at a charge of −1 misses being stable by 0.04 eV where it comes nearest. In that state, with one unpaired electron and 84% of the atoms' spin on one C and one Br, it has 1 C at 1.42 Å, where Br had 1 C at 1.98 Å, and lies 0.8 Å off the site, and one Br atom has moved 1.5 Å towards the defect's site.", "At a charge of −2, but for the move of the conduction-band bottom to HSE06's, electrons are bound hardly more deeply than in the perfect crystal, if at all, and may lie on the host. So that charge isn't counted. Whether a charge more negative than 0 is stable isn't known, since that turns on an energy that this method can't give.", "These numbers aren't settled, and are only for information. With the Fermi level at the valence-band top, the formation energy came out at 4.63 eV at a charge of −1 and 8.59 eV at −2. Counted from the valence-band top, the runs put the level (0/−2) at 3.99 eV.", "No growth is in equilibrium with so unstable a crystal. Its own atoms' chemical potentials are on average 0.09 eV higher than those that are used, and one element's may be many times that, which would shift the formation energies, but not the levels.", "At a charge of −2 it has moved so far that it is really an interstitial beside a vacancy. An electron that might trap itself beside it wasn't sought. Only the nearest neighbours are listed, so longer bonds may be left out. HSE06 often makes so wide a gap too narrow, by a few tenths of an eV or, in the widest, by over 2 eV, so levels may lie further from one edge or both than is given, and one just inside the true gap may be missed. The edges' error also passes into the formation energies of charged states, and of those with a shallow or localised carrier."], "on_the_method": {"known_error": "This sort of defect wasn't checked systematically, but donors' levels deeper than 0.1 eV were 0.4 eV from measured ones on average, and anion vacancies' 0.6 eV; formation energies were 0.5 eV off for Schottky and Frenkel pairs, nearly all in halides, and a like calculation of neutral oxygen vacancies was 0.8 eV off."}}, "run_times": {"this_property": ["Our DFT code, r²SCAN single point, 2 runs (68 atoms): 12 s (15 k-points) and 27 s (60 k-points) on 16 vCPUs (AMD EPYC).", "Our DFT code, r²SCAN single point with band energies, 3 runs (68 atoms): from 17 s (15 k-points, bands at 13 k-points) to 29 s (15 k-points, bands at 35 k-points) on 16 vCPUs (AMD EPYC), summing to 65 s.", "Our DFT code, HSE06 single point with band energies (68 atoms, 9 k-points, bands at 2 k-points): 2.0 min on 32 vCPUs (AMD EPYC).", "Our DFT code, r²SCAN DFPT Γ-point phonons, permittivity and Born charges with their ground state (68 atoms, 15 k-points, further k-points of its own for the field's response): 5.5 min on 16 vCPUs (AMD EPYC).", "pydefect, finite-size charge corrections, 19 runs: 2 to 3 s each on 4 vCPUs (AMD EPYC), summing to 46 s.", "Its runs, timed or not, include those on the perfect crystal, and any on an element, but not those behind its hull of competing phases."]}}